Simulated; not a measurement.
{"material": "amorphous Si₀.₇Nd₀.₃O₁.₈₅ on 4H-SiC", "family": "amorphous insulators on GaN and silicon carbide", "design": {"channel": "4H-SiC", "host": "Si", "guest": "Nd", "share": 0.3, "nitrogen": 0}, "what": "one periodic stack of amorphous Si₀.₇Nd₀.₃O₁.₈₅ and 4H-SiC(0001), with two interfaces", "formula": "Nd10C120H24O75Si144", "method": "Quenched from the melt with the learned potential PET-MAD, and partly relaxed in r²SCAN (our DFT code) with the channel's inner planes held. The barriers use this stack's line-up, HSE06 edges for the channel, and dielectric-dependent PBE0 edges for the vibrating glass. The channel is two mirrored halves, whose backs are capped with hydrogen and face each other across a gap.", "check_against_measurements": {"summary": "Barriers for holes were compared with 18 photoemission values from three groups, mostly of simple oxides on GaN. A change of insulator within one group's values was 0.63 eV off, against 1.03 eV for predicting no change, but among the metal oxides alone it was hardly better than predicting no change. Barriers for electrons failed the same check (1.6 eV off, no better than no change), and oxynitrides, the interface's own dipole and the other properties are unchecked.", "properties": {"barrier for holes": {"bar": "missed, with an error in a change of 0.63 eV, where 0.5 was allowed and predicting no change gives 1.03", "least_change_taken_as_resolved": "0.65 eV"}}, "failed": {"barrier for electrons": "an error in a change of 1.63 eV, against a bar of 0.50 and 1.60 for predicting no change"}}, "known_limit": "Against 12 measured cases on GaN and SiC, ten of this method's conduction edges were within about 0.8 eV, as often high as low. MgO's was about 3 eV too low, and that of an oxide of Al and Ti 1.5 eV too high. So a change in the barrier for electrons between insulators was no better than predicting none. Where our DFT code holds a lanthanide's 4f shell in the core, it uses pslibrary's PAW files with an added f projector. That projector was set by agreement with VASP, so a repeat in VASP isn't wholly independent.", "caveats": ["The learned potential treated Nd as La. DFT has Nd with its 4f shell in the core, so the edges leave out any 4f levels.", "By our own rule, a cell is partly crystallised if its cations' strongest Bragg peak is over half a perfect crystal's. Glassy ones have 0.15 to 0.4 of it, and some lie between.", "The hybrid's gaps of these glasses can miss those of real films by about 2 eV either way. Silica's is 9.9 eV against a measured 8.9 (Afanas'ev and Stesmans, 2000), and MgO's barriers on GaN are 2.3 eV for holes and 0.1 for electrons, against a measured 1.2 and 2.8 (Supardan and colleagues, 2019)."], "against_photoemission": "This very pair wasn't compared. In the check's SiO₂ on 4H-SiC, the insulator's conduction edge over the channel's valence edge is 0.13 eV above one group's measured value, and the barrier for holes is 0.88 eV above one group's measured value. This design may miss by another amount.", "quench_ps": 13.8, "partly_crystallised": false, "strongest_bragg_peak_of_the_cations": 0.22, "barriers_ev": {"electrons": 2.221, "holes": 2.436}, "r2scan_gap_at_one_k_point_ev": 1.737, "largest_force_left_ev_angstrom": 1.26, "structure_from_learned_potential": {"lattice_angstrom": [[9.228, 5.328, 0.0], [-9.228, 5.328, 0.0], [0.0, 0.0, 45.478]], "sites_fractional": [["Si", 0.9981, 0.5003, 0.5997], ["Si", 0.1601, 0.8302, 0.605], ["Si", 0.9961, 0.9988, 0.6039], ["Si", 0.1609, 0.3329, 0.602], ["Si", 0.3268, 0.6663, 0.6028], ["Si", 0.3354, 0.1719, 0.6041], ["Si", 0.4967, 0.4988, 0.6017], ["Si", 0.6571, 0.8289, 0.6051], ["Si", 0.4966, 0.0002, 0.6058], ["Si", 0.6622, 0.3335, 0.6012], ["Si", 0.833, 0.6701, 0.6048], ["Si", 0.8291, 0.1666, 0.601], ["C", 0.1633, 0.6671, 0.5877], ["C", 0.33, 0.9999, 0.5906], ["C", 0.1649, 0.1677, 0.5896], ["C", 0.3296, 0.4995, 0.5888], ["C", 0.4952, 0.8334, 0.5895], ["C", 0.4998, 0.3364, 0.5865], ["C", 0.664, 0.6668, 0.5896], ["C", 0.827, 0.9974, 0.5894], ["C", 0.6625, 0.1659, 0.5886], ["C", 0.8307, 0.5013, 0.5887], ["C", 0.9976, 0.834, 0.5888], ["C", 0.9968, 0.3323, 0.5865], ["Si", 0.1665, 0.6675, 0.5471], ["Si", 0.3326, 0.0001, 0.5486], ["Si", 0.1669, 0.1665, 0.5479], ["Si", 0.3328, 0.4999, 0.5474], ["Si", 0.4994, 0.8338, 0.5481], ["Si", 0.4994, 0.3333, 0.5465], ["Si", 0.6666, 0.667, 0.548], ["Si", 0.8317, 0.9987, 0.5479], ["Si", 0.6653, 0.1659, 0.5474], ["Si", 0.8325, 0.5007, 0.5474], ["Si", 0.9998, 0.8335, 0.548], ["Si", 0.9997, 0.3329, 0.5463], ["C", 0.1667, 0.5, 0.5335], ["C", 0.3333, 0.8333, 0.5335], ["C", 0.1667, 1.0, 0.5335], ["C", 0.3333, 0.3333, 0.5335], ["C", 0.5, 0.6667, 0.5335], ["C", 0.5, 0.1667, 0.5335], ["C", 0.6667, 0.5, 0.5335], ["C", 0.8333, 0.8333, 0.5335], ["C", 0.6667, 1.0, 0.5335], ["C", 0.8333, 0.3333, 0.5335], ["C", 0.0, 0.6667, 0.5335], ["C", 0.0, 0.1667, 0.5335], ["Si", 0.1667, 0.5, 0.4919], ["Si", 0.3333, 0.8333, 0.4919], ["Si", 0.1667, 1.0, 0.4919], ["Si", 0.3333, 0.3333, 0.4919], ["Si", 0.5, 0.6667, 0.4919], ["Si", 0.5, 0.1667, 0.4919], ["Si", 0.6667, 0.5, 0.4919], ["Si", 0.8333, 0.8333, 0.4919], ["Si", 0.6667, 1.0, 0.4919], ["Si", 0.8333, 0.3333, 0.4919], ["Si", 0.0, 0.6667, 0.4919], ["Si", 0.0, 0.1667, 0.4919], ["C", 0.1667, 0.6667, 0.478], ["C", 0.3333, 0.0, 0.478], ["C", 0.1667, 0.1667, 0.478], ["C", 0.3333, 0.5, 0.478], ["C", 0.5, 0.8333, 0.478], ["C", 0.5, 0.3333, 0.478], ["C", 0.6667, 0.6667, 0.478], ["C", 0.8333, 0.0, 0.478], ["C", 0.6667, 0.1667, 0.478], ["C", 0.8333, 0.5, 0.478], ["C", 0.0, 0.8333, 0.478], ["C", 0.0, 0.3333, 0.478], ["Si", 0.1667, 0.6667, 0.4365], ["Si", 0.3333, 0.0, 0.4365], ["Si", 0.1667, 0.1667, 0.4365], ["Si", 0.3333, 0.5, 0.4365], ["Si", 0.5, 0.8333, 0.4365], ["Si", 0.5, 0.3333, 0.4365], ["Si", 0.6667, 0.6667, 0.4365], ["Si", 0.8333, 0.0, 0.4365], ["Si", 0.6667, 0.1667, 0.4365], ["Si", 0.8333, 0.5, 0.4365], ["Si", 0.0, 0.8333, 0.4365], ["Si", 0.0, 0.3333, 0.4365], ["C", 1.0, 0.5, 0.4228], ["C", 0.1667, 0.8333, 0.4228], ["C", 0.0, 0.0, 0.4228], ["C", 0.1667, 0.3333, 0.4228], ["C", 0.3333, 0.6667, 0.4228], ["C", 0.3333, 0.1667, 0.4228], ["C", 0.5, 0.5, 0.4228], ["C", 0.6667, 0.8333, 0.4228], ["C", 0.5, 1.0, 0.4228], ["C", 0.6667, 0.3333, 0.4228], ["C", 0.8333, 0.6667, 0.4228], ["C", 0.8333, 0.1667, 0.4228], ["Si", 1.0, 0.5, 0.3811], ["Si", 0.1667, 0.8333, 0.3811], ["Si", 0.0, 0.0, 0.3811], ["Si", 0.1667, 0.3333, 0.3811], ["Si", 0.3333, 0.6667, 0.3811], ["Si", 0.3333, 0.1667, 0.3811], ["Si", 0.5, 0.5, 0.3811], ["Si", 0.6667, 0.8333, 0.3811], ["Si", 0.5, 1.0, 0.3811], ["Si", 0.6667, 0.3333, 0.3811], ["Si", 0.8333, 0.6667, 0.3811], ["Si", 0.8333, 0.1667, 0.3811], ["C", 0.1667, 0.6667, 0.3673], ["C", 0.3333, 0.0, 0.3673], ["C", 0.1667, 0.1667, 0.3673], ["C", 0.3333, 0.5, 0.3673], ["C", 0.5, 0.8333, 0.3673], ["C", 0.5, 0.3333, 0.3673], ["C", 0.6667, 0.6667, 0.3673], ["C", 0.8333, 0.0, 0.3673], ["C", 0.6667, 0.1667, 0.3673], ["C", 0.8333, 0.5, 0.3673], ["C", 0.0, 0.8333, 0.3673], ["C", 0.0, 0.3333, 0.3673], ["H", 0.1667, 0.6667, 0.3437], ["H", 0.3333, 0.0, 0.3437], ["H", 0.1667, 0.1667, 0.3437], ["H", 0.3333, 0.5, 0.3437], ["H", 0.5, 0.8333, 0.3437], ["H", 0.5, 0.3333, 0.3437], ["H", 0.6667, 0.6667, 0.3437], ["H", 0.8333, 0.0, 0.3437], ["H", 0.6667, 0.1667, 0.3437], ["H", 0.8333, 0.5, 0.3437], ["H", 0.0, 0.8333, 0.3437], ["H", 0.0, 0.3333, 0.3437], ["Si", 0.0001, 0.5031, 0.9992], ["Si", 0.171, 0.8351, 1.0], ["Si", 0.0007, 0.9999, 0.0005], ["Si", 0.171, 0.3359, 0.9997], ["Si", 0.3357, 0.6636, 0.9992], ["Si", 0.3357, 0.1646, 0.0], ["Si", 0.5034, 0.5005, 0.0027], ["Si", 0.6731, 0.8366, 0.9999], ["Si", 0.4998, 0.9994, 0.9996], ["Si", 0.6679, 0.3351, 0.0003], ["Si", 0.8331, 0.6655, 0.0005], ["Si", 0.8368, 0.1643, 0.9994], ["C", 0.1696, 0.6672, 0.013], ["C", 0.3354, 0.9999, 0.0149], ["C", 0.1691, 0.1674, 0.0129], ["C", 0.3357, 0.5001, 0.0145], ["C", 0.5021, 0.8329, 0.0123], ["C", 0.5001, 0.3309, 0.0146], ["C", 0.6696, 0.6696, 0.0148], ["C", 0.8361, 0.0009, 0.0152], ["C", 0.669, 0.1669, 0.0121], ["C", 0.8344, 0.5001, 0.0144], ["C", 0.0019, 0.8324, 0.0129], ["C", 0.0018, 0.3349, 0.0125], ["Si", 0.1672, 0.6668, 0.055], ["Si", 0.3337, 1.0, 0.0557], ["Si", 0.1672, 0.167, 0.0551], ["Si", 0.3335, 0.5001, 0.0557], ["Si", 0.5002, 0.8331, 0.0548], ["Si", 0.4998, 0.3324, 0.0558], ["Si", 0.6675, 0.6677, 0.0558], ["Si", 0.8337, 0.0001, 0.0558], ["Si", 0.6671, 0.1667, 0.0548], ["Si", 0.8336, 0.5, 0.0556], ["Si", 0.0002, 0.833, 0.0551], ["Si", 0.0001, 0.3336, 0.0548], ["C", 0.1667, 0.5, 0.0691], ["C", 0.3333, 0.8333, 0.0691], ["C", 0.1667, 1.0, 0.0691], ["C", 0.3333, 0.3333, 0.0691], ["C", 0.5, 0.6667, 0.0691], ["C", 0.5, 0.1667, 0.0691], ["C", 0.6667, 0.5, 0.0691], ["C", 0.8333, 0.8333, 0.0691], ["C", 0.6667, 1.0, 0.0691], ["C", 0.8333, 0.3333, 0.0691], ["C", 0.0, 0.6667, 0.0691], ["C", 0.0, 0.1667, 0.0691], ["Si", 0.1667, 0.5, 0.1107], ["Si", 0.3333, 0.8333, 0.1107], ["Si", 0.1667, 1.0, 0.1107], ["Si", 0.3333, 0.3333, 0.1107], ["Si", 0.5, 0.6667, 0.1107], ["Si", 0.5, 0.1667, 0.1107], ["Si", 0.6667, 0.5, 0.1107], ["Si", 0.8333, 0.8333, 0.1107], ["Si", 0.6667, 1.0, 0.1107], ["Si", 0.8333, 0.3333, 0.1107], ["Si", 0.0, 0.6667, 0.1107], ["Si", 0.0, 0.1667, 0.1107], ["C", 0.1667, 0.6667, 0.1246], ["C", 0.3333, 0.0, 0.1246], ["C", 0.1667, 0.1667, 0.1246], ["C", 0.3333, 0.5, 0.1246], ["C", 0.5, 0.8333, 0.1246], ["C", 0.5, 0.3333, 0.1246], ["C", 0.6667, 0.6667, 0.1246], ["C", 0.8333, 0.0, 0.1246], ["C", 0.6667, 0.1667, 0.1246], ["C", 0.8333, 0.5, 0.1246], ["C", 0.0, 0.8333, 0.1246], ["C", 0.0, 0.3333, 0.1246], ["Si", 0.1667, 0.6667, 0.1661], ["Si", 0.3333, 0.0, 0.1661], ["Si", 0.1667, 0.1667, 0.1661], ["Si", 0.3333, 0.5, 0.1661], ["Si", 0.5, 0.8333, 0.1661], ["Si", 0.5, 0.3333, 0.1661], ["Si", 0.6667, 0.6667, 0.1661], ["Si", 0.8333, 0.0, 0.1661], ["Si", 0.6667, 0.1667, 0.1661], ["Si", 0.8333, 0.5, 0.1661], ["Si", 0.0, 0.8333, 0.1661], ["Si", 0.0, 0.3333, 0.1661], ["C", 1.0, 0.5, 0.1798], ["C", 0.1667, 0.8333, 0.1798], ["C", 0.0, 0.0, 0.1798], ["C", 0.1667, 0.3333, 0.1798], ["C", 0.3333, 0.6667, 0.1798], ["C", 0.3333, 0.1667, 0.1798], ["C", 0.5, 0.5, 0.1798], ["C", 0.6667, 0.8333, 0.1798], ["C", 0.5, 1.0, 0.1798], ["C", 0.6667, 0.3333, 0.1798], ["C", 0.8333, 0.6667, 0.1798], ["C", 0.8333, 0.1667, 0.1798], ["Si", 1.0, 0.5, 0.2215], ["Si", 0.1667, 0.8333, 0.2215], ["Si", 0.0, 0.0, 0.2215], ["Si", 0.1667, 0.3333, 0.2215], ["Si", 0.3333, 0.6667, 0.2215], ["Si", 0.3333, 0.1667, 0.2215], ["Si", 0.5, 0.5, 0.2215], ["Si", 0.6667, 0.8333, 0.2215], ["Si", 0.5, 1.0, 0.2215], ["Si", 0.6667, 0.3333, 0.2215], ["Si", 0.8333, 0.6667, 0.2215], ["Si", 0.8333, 0.1667, 0.2215], ["C", 0.1667, 0.6667, 0.2353], ["C", 0.3333, 0.0, 0.2353], ["C", 0.1667, 0.1667, 0.2353], ["C", 0.3333, 0.5, 0.2353], ["C", 0.5, 0.8333, 0.2353], ["C", 0.5, 0.3333, 0.2353], ["C", 0.6667, 0.6667, 0.2353], ["C", 0.8333, 0.0, 0.2353], ["C", 0.6667, 0.1667, 0.2353], ["C", 0.8333, 0.5, 0.2353], ["C", 0.0, 0.8333, 0.2353], ["C", 0.0, 0.3333, 0.2353], ["H", 0.1667, 0.6667, 0.2589], ["H", 0.3333, 0.0, 0.2589], ["H", 0.1667, 0.1667, 0.2589], ["H", 0.3333, 0.5, 0.2589], ["H", 0.5, 0.8333, 0.2589], ["H", 0.5, 0.3333, 0.2589], ["H", 0.6667, 0.6667, 0.2589], ["H", 0.8333, 0.0, 0.2589], ["H", 0.6667, 0.1667, 0.2589], ["H", 0.8333, 0.5, 0.2589], ["H", 0.0, 0.8333, 0.2589], ["H", 0.0, 0.3333, 0.2589], ["O", 0.2873, 0.9789, 0.7119], ["O", 0.4829, 0.4683, 0.8723], ["Nd", 0.1246, 0.459, 0.8257], ["Si", 0.1428, 0.992, 0.7133], ["O", 0.3736, 0.6926, 0.8222], ["Si", 0.9945, 0.5002, 0.9281], ["O", 0.1866, 0.3537, 0.9639], ["O", 0.1622, 0.3462, 0.8681], ["O", 0.7479, 0.9913, 0.7509], ["O", 0.1282, 0.6727, 0.8532], ["O", 0.5896, 0.7594, 0.7836], ["Si", 0.9892, 0.3336, 0.6498], ["O", 0.4881, 0.9121, 0.7113], ["O", 0.8436, 0.1941, 0.6367], ["O", 0.2219, 0.7042, 0.7088], ["O", 0.9979, 0.5201, 0.9638], ["O", 0.9901, 0.0014, 0.6386], ["O", 0.9721, 0.3621, 0.6836], ["O", 0.0124, 0.6357, 0.9089], ["Si", 0.263, 0.2274, 0.8003], ["O", 0.8686, 0.6634, 0.8627], ["O", 0.5999, 0.7225, 0.8993], ["O", 0.1441, 0.4971, 0.9209], ["O", 0.9935, 0.4793, 0.6356], ["O", 0.1692, 0.048, 0.8008], ["Nd", 0.8321, 0.8782, 0.6747], ["O", 0.0903, 0.5907, 0.7875], ["Si", 0.4677, 0.3198, 0.7502], ["Si", 0.7449, 0.3516, 0.8228], ["Si", 0.1808, 0.2077, 0.8637], ["O", 0.6402, 0.5073, 0.9179], ["O", 0.3228, 0.2649, 0.8362], ["O", 0.8392, 0.6728, 0.6398], ["Nd", 0.6152, 0.0932, 0.7619], ["O", 0.834, 0.0825, 0.6913], ["O", 0.7645, 0.5942, 0.6978], ["O", 0.633, 0.7934, 0.8414], ["Si", 0.3353, 0.9984, 0.9505], ["Si", 0.0214, 0.6961, 0.8756], ["O", 0.5225, 0.5016, 0.9672], ["O", 0.8775, 0.9103, 0.7885], ["O", 0.322, 0.3157, 0.7391], ["Si", 0.527, 0.6944, 0.816], ["O", 0.8765, 0.3607, 0.8426], ["Nd", 0.9991, 0.6471, 0.6763], ["Nd", 0.4781, 0.8398, 0.8778], ["O", 0.5136, 0.2115, 0.7366], ["O", 0.3122, 0.6541, 0.6377], ["Si", 0.2631, 0.4956, 0.9425], ["O", 0.1471, 0.8056, 0.6395], ["Si", 0.95, 0.605, 0.781], ["Si", 0.8448, 0.9987, 0.9497], ["Si", 0.4963, 0.4135, 0.8408], ["O", 0.7811, 0.2481, 0.7252], ["Si", 0.0334, 0.9321, 0.7806], ["Si", 0.9068, 0.2294, 0.71], ["Nd", 0.4021, 0.6688, 0.6807], ["O", 0.7586, 0.7568, 0.7399], ["Si", 0.2078, 0.2974, 0.7138], ["O", 0.0224, 0.78, 0.7913], ["Nd", 0.2627, 0.8382, 0.8109], ["O", 0.0865, 0.9774, 0.7475], ["O", 0.4785, 0.9968, 0.9635], ["O", 0.6691, 0.2017, 0.8055], ["O", 0.507, 0.0109, 0.6408], ["O", 0.0966, 0.8744, 0.8826], ["O", 0.6686, 0.0277, 0.8746], ["O", 0.3757, 0.4885, 0.9205], ["O", 0.8096, 0.6437, 0.9646], ["O", 0.6311, 0.3273, 0.6368], ["O", 0.3422, 0.8781, 0.7609], ["Nd", 0.5792, 0.1402, 0.6857], ["O", 0.5014, 0.5285, 0.8168], ["O", 0.3374, 0.1429, 0.9638], ["O", 0.0193, 0.8562, 0.6962], ["O", 0.863, 0.0085, 0.9152], ["O", 0.8406, 0.1412, 0.9637], ["O", 0.3334, 0.6421, 0.9632], ["O", 0.6032, 0.4834, 0.7485], ["O", 0.8576, 0.3559, 0.9173], ["O", 0.4169, 0.272, 0.785], ["O", 0.6407, 0.8113, 0.6403], ["O", 0.6988, 0.8574, 0.9641], ["O", 0.024, 0.0803, 0.8544], ["Si", 0.7509, 0.6015, 0.7323], ["Si", 0.4668, 0.308, 0.6463], ["O", 0.2812, 0.4371, 0.6932], ["O", 0.1596, 0.1381, 0.6991], ["O", 0.2618, 0.1525, 0.8863], ["O", 0.8135, 0.4915, 0.8001], ["Si", 0.2656, 0.0012, 0.8843], ["Nd", 0.8345, 0.8539, 0.8719], ["Nd", 0.8814, 0.2154, 0.8849], ["O", 0.665, 0.3577, 0.9644], ["O", 0.9852, 0.9983, 0.9648], ["O", 0.1723, 0.3053, 0.7962], ["O", 0.1918, 0.8562, 0.964], ["O", 0.132, 0.3314, 0.6377], ["Si", 0.6628, 0.5011, 0.9524], ["O", 0.3412, 0.9885, 0.9151], ["O", 0.0546, 0.2713, 0.728], ["O", 0.8928, 0.6032, 0.7479], ["Si", 0.7405, 0.8546, 0.7653], ["Si", 0.5274, 0.5517, 0.9034], ["Si", 0.3264, 0.8573, 0.725], ["O", 0.3506, 0.9754, 0.8577], ["O", 0.4521, 0.2601, 0.6792], ["O", 0.6153, 0.3662, 0.8396], ["O", 0.4816, 0.4672, 0.6377]]}, "structure_after_r2scan": {"lattice_angstrom": [[9.228, 5.328, 0.0], [-9.228, 5.328, 0.0], [0.0, 0.0, 45.478]], "sites_fractional": [["Si", 0.9991, 0.4999, 0.5996], ["Si", 0.1577, 0.8264, 0.6049], ["Si", 0.9947, 0.9965, 0.6034], ["Si", 0.1616, 0.3339, 0.6021], ["Si", 0.3276, 0.6666, 0.6035], ["Si", 0.3283, 0.1627, 0.5957], ["Si", 0.4996, 0.5029, 0.6022], ["Si", 0.6575, 0.8291, 0.6052], ["Si", 0.4991, 0.0014, 0.6057], ["Si", 0.6697, 0.3358, 0.6014], ["Si", 0.8336, 0.6698, 0.6045], ["Si", 0.8304, 0.1666, 0.601], ["C", 0.1644, 0.6662, 0.588], ["C", 0.3294, 0.9961, 0.5902], ["C", 0.1633, 0.1671, 0.5891], ["C", 0.332, 0.499, 0.5896], ["C", 0.4957, 0.834, 0.59], ["C", 0.4984, 0.333, 0.5893], ["C", 0.6649, 0.6665, 0.5895], ["C", 0.8273, 0.9973, 0.5896], ["C", 0.6633, 0.1672, 0.589], ["C", 0.8322, 0.502, 0.5885], ["C", 0.998, 0.8335, 0.5888], ["C", 0.9977, 0.3322, 0.5866], ["Si", 0.1663, 0.667, 0.5472], ["Si", 0.3323, 0.9981, 0.5474], ["Si", 0.1655, 0.1664, 0.5467], ["Si", 0.333, 0.5006, 0.5477], ["Si", 0.4997, 0.8338, 0.5483], ["Si", 0.4999, 0.3333, 0.5464], ["Si", 0.6666, 0.6675, 0.5479], ["Si", 0.8313, 0.9982, 0.5479], ["Si", 0.6663, 0.1661, 0.5474], ["Si", 0.8336, 0.5008, 0.5471], ["Si", 0.9989, 0.8325, 0.5478], ["Si", 0.9999, 0.3333, 0.5463], ["C", 0.1667, 0.5, 0.5335], ["C", 0.3333, 0.8333, 0.5335], ["C", 0.1667, 1.0, 0.5335], ["C", 0.3333, 0.3333, 0.5335], ["C", 0.5, 0.6667, 0.5335], ["C", 0.5, 0.1667, 0.5335], ["C", 0.6667, 0.5, 0.5335], ["C", 0.8333, 0.8333, 0.5335], ["C", 0.6667, 1.0, 0.5335], ["C", 0.8333, 0.3333, 0.5335], ["C", 0.0, 0.6667, 0.5335], ["C", 0.0, 0.1667, 0.5335], ["Si", 0.1667, 0.5, 0.4919], ["Si", 0.3333, 0.8333, 0.4919], ["Si", 0.1667, 1.0, 0.4919], ["Si", 0.3333, 0.3333, 0.4919], ["Si", 0.5, 0.6667, 0.4919], ["Si", 0.5, 0.1667, 0.4919], ["Si", 0.6667, 0.5, 0.4919], ["Si", 0.8333, 0.8333, 0.4919], ["Si", 0.6667, 1.0, 0.4919], ["Si", 0.8333, 0.3333, 0.4919], ["Si", 0.0, 0.6667, 0.4919], ["Si", 0.0, 0.1667, 0.4919], ["C", 0.1667, 0.6667, 0.478], ["C", 0.3333, 0.0, 0.478], ["C", 0.1667, 0.1667, 0.478], ["C", 0.3333, 0.5, 0.478], ["C", 0.5, 0.8333, 0.478], ["C", 0.5, 0.3333, 0.478], ["C", 0.6667, 0.6667, 0.478], ["C", 0.8333, 0.0, 0.478], ["C", 0.6667, 0.1667, 0.478], ["C", 0.8333, 0.5, 0.478], ["C", 0.0, 0.8333, 0.478], ["C", 0.0, 0.3333, 0.478], ["Si", 0.1667, 0.6667, 0.4365], ["Si", 0.3333, 0.0, 0.4365], ["Si", 0.1667, 0.1667, 0.4365], ["Si", 0.3333, 0.5, 0.4365], ["Si", 0.5, 0.8333, 0.4365], ["Si", 0.5, 0.3333, 0.4365], ["Si", 0.6667, 0.6667, 0.4365], ["Si", 0.8333, 0.0, 0.4365], ["Si", 0.6667, 0.1667, 0.4365], ["Si", 0.8333, 0.5, 0.4365], ["Si", 0.0, 0.8333, 0.4365], ["Si", 0.0, 0.3333, 0.4365], ["C", 1.0, 0.5, 0.4228], ["C", 0.1667, 0.8333, 0.4228], ["C", 0.0, 0.0, 0.4228], ["C", 0.1667, 0.3333, 0.4228], ["C", 0.3333, 0.6667, 0.4228], ["C", 0.3333, 0.1667, 0.4228], ["C", 0.5, 0.5, 0.4228], ["C", 0.6667, 0.8333, 0.4228], ["C", 0.5, 1.0, 0.4228], ["C", 0.6667, 0.3333, 0.4228], ["C", 0.8333, 0.6667, 0.4228], ["C", 0.8333, 0.1667, 0.4228], ["Si", 1.0, 0.5, 0.3811], ["Si", 0.1667, 0.8333, 0.3811], ["Si", 0.0, 0.0, 0.3811], ["Si", 0.1667, 0.3333, 0.3811], ["Si", 0.3333, 0.6667, 0.3811], ["Si", 0.3333, 0.1667, 0.3811], ["Si", 0.5, 0.5, 0.3811], ["Si", 0.6667, 0.8333, 0.3811], ["Si", 0.5, 1.0, 0.3811], ["Si", 0.6667, 0.3333, 0.3811], ["Si", 0.8333, 0.6667, 0.3811], ["Si", 0.8333, 0.1667, 0.3811], ["C", 0.1667, 0.6667, 0.3673], ["C", 0.3333, 0.0, 0.3673], ["C", 0.1667, 0.1667, 0.3673], ["C", 0.3333, 0.5, 0.3673], ["C", 0.5, 0.8333, 0.3673], ["C", 0.5, 0.3333, 0.3673], ["C", 0.6667, 0.6667, 0.3673], ["C", 0.8333, 0.0, 0.3673], ["C", 0.6667, 0.1667, 0.3673], ["C", 0.8333, 0.5, 0.3673], ["C", 0.0, 0.8333, 0.3673], ["C", 0.0, 0.3333, 0.3673], ["H", 0.1667, 0.6667, 0.3437], ["H", 0.3333, 0.0, 0.3437], ["H", 0.1667, 0.1667, 0.3437], ["H", 0.3333, 0.5, 0.3437], ["H", 0.5, 0.8333, 0.3437], ["H", 0.5, 0.3333, 0.3437], ["H", 0.6667, 0.6667, 0.3437], ["H", 0.8333, 0.0, 0.3437], ["H", 0.6667, 0.1667, 0.3437], ["H", 0.8333, 0.5, 0.3437], ["H", 0.0, 0.8333, 0.3437], ["H", 0.0, 0.3333, 0.3437], ["Si", 0.999, 0.5012, 0.9987], ["Si", 0.1706, 0.8341, 0.9999], ["Si", 0.0006, 0.9989, 0.0007], ["Si", 0.1713, 0.3339, 0.9998], ["Si", 0.3339, 0.6612, 0.9989], ["Si", 0.3352, 0.1633, 0.9999], ["Si", 0.5028, 0.4997, 0.0025], ["Si", 0.6726, 0.8357, 0.9997], ["Si", 0.4996, 0.9985, 0.9997], ["Si", 0.6673, 0.3346, 0.0001], ["Si", 0.8326, 0.6646, 0.0004], ["Si", 0.8368, 0.1636, 0.9994], ["C", 0.1684, 0.6656, 0.0126], ["C", 0.3351, 0.9988, 0.0149], ["C", 0.169, 0.166, 0.013], ["C", 0.3354, 0.4991, 0.0145], ["C", 0.5011, 0.8313, 0.012], ["C", 0.4995, 0.3301, 0.0145], ["C", 0.6691, 0.669, 0.0147], ["C", 0.8356, 1.0, 0.0152], ["C", 0.6689, 0.1664, 0.012], ["C", 0.8345, 0.4993, 0.0142], ["C", 0.0016, 0.8314, 0.0129], ["C", 0.002, 0.3342, 0.0122], ["Si", 0.167, 0.6664, 0.0547], ["Si", 0.3336, 0.9998, 0.0556], ["Si", 0.1672, 0.1667, 0.055], ["Si", 0.3335, 0.5, 0.0556], ["Si", 0.4999, 0.8326, 0.0546], ["Si", 0.4995, 0.332, 0.0556], ["Si", 0.6674, 0.6678, 0.0556], ["Si", 0.8335, 0.9999, 0.0557], ["Si", 0.6671, 0.1667, 0.0547], ["Si", 0.8336, 0.4998, 0.0553], ["Si", 0.0, 0.8326, 0.055], ["Si", 0.0001, 0.3335, 0.0546], ["C", 0.1667, 0.5, 0.0691], ["C", 0.3333, 0.8333, 0.0691], ["C", 0.1667, 1.0, 0.0691], ["C", 0.3333, 0.3333, 0.0691], ["C", 0.5, 0.6667, 0.0691], ["C", 0.5, 0.1667, 0.0691], ["C", 0.6667, 0.5, 0.0691], ["C", 0.8333, 0.8333, 0.0691], ["C", 0.6667, 1.0, 0.0691], ["C", 0.8333, 0.3333, 0.0691], ["C", 0.0, 0.6667, 0.0691], ["C", 0.0, 0.1667, 0.0691], ["Si", 0.1667, 0.5, 0.1107], ["Si", 0.3333, 0.8333, 0.1107], ["Si", 0.1667, 1.0, 0.1107], ["Si", 0.3333, 0.3333, 0.1107], ["Si", 0.5, 0.6667, 0.1107], ["Si", 0.5, 0.1667, 0.1107], ["Si", 0.6667, 0.5, 0.1107], ["Si", 0.8333, 0.8333, 0.1107], ["Si", 0.6667, 1.0, 0.1107], ["Si", 0.8333, 0.3333, 0.1107], ["Si", 0.0, 0.6667, 0.1107], ["Si", 0.0, 0.1667, 0.1107], ["C", 0.1667, 0.6667, 0.1246], ["C", 0.3333, 0.0, 0.1246], ["C", 0.1667, 0.1667, 0.1246], ["C", 0.3333, 0.5, 0.1246], ["C", 0.5, 0.8333, 0.1246], ["C", 0.5, 0.3333, 0.1246], ["C", 0.6667, 0.6667, 0.1246], ["C", 0.8333, 0.0, 0.1246], ["C", 0.6667, 0.1667, 0.1246], ["C", 0.8333, 0.5, 0.1246], ["C", 0.0, 0.8333, 0.1246], ["C", 0.0, 0.3333, 0.1246], ["Si", 0.1667, 0.6667, 0.1661], ["Si", 0.3333, 0.0, 0.1661], ["Si", 0.1667, 0.1667, 0.1661], ["Si", 0.3333, 0.5, 0.1661], ["Si", 0.5, 0.8333, 0.1661], ["Si", 0.5, 0.3333, 0.1661], ["Si", 0.6667, 0.6667, 0.1661], ["Si", 0.8333, 0.0, 0.1661], ["Si", 0.6667, 0.1667, 0.1661], ["Si", 0.8333, 0.5, 0.1661], ["Si", 0.0, 0.8333, 0.1661], ["Si", 0.0, 0.3333, 0.1661], ["C", 1.0, 0.5, 0.1798], ["C", 0.1667, 0.8333, 0.1798], ["C", 0.0, 0.0, 0.1798], ["C", 0.1667, 0.3333, 0.1798], ["C", 0.3333, 0.6667, 0.1798], ["C", 0.3333, 0.1667, 0.1798], ["C", 0.5, 0.5, 0.1798], ["C", 0.6667, 0.8333, 0.1798], ["C", 0.5, 1.0, 0.1798], ["C", 0.6667, 0.3333, 0.1798], ["C", 0.8333, 0.6667, 0.1798], ["C", 0.8333, 0.1667, 0.1798], ["Si", 1.0, 0.5, 0.2215], ["Si", 0.1667, 0.8333, 0.2215], ["Si", 0.0, 0.0, 0.2215], ["Si", 0.1667, 0.3333, 0.2215], ["Si", 0.3333, 0.6667, 0.2215], ["Si", 0.3333, 0.1667, 0.2215], ["Si", 0.5, 0.5, 0.2215], ["Si", 0.6667, 0.8333, 0.2215], ["Si", 0.5, 1.0, 0.2215], ["Si", 0.6667, 0.3333, 0.2215], ["Si", 0.8333, 0.6667, 0.2215], ["Si", 0.8333, 0.1667, 0.2215], ["C", 0.1667, 0.6667, 0.2353], ["C", 0.3333, 0.0, 0.2353], ["C", 0.1667, 0.1667, 0.2353], ["C", 0.3333, 0.5, 0.2353], ["C", 0.5, 0.8333, 0.2353], ["C", 0.5, 0.3333, 0.2353], ["C", 0.6667, 0.6667, 0.2353], ["C", 0.8333, 0.0, 0.2353], ["C", 0.6667, 0.1667, 0.2353], ["C", 0.8333, 0.5, 0.2353], ["C", 0.0, 0.8333, 0.2353], ["C", 0.0, 0.3333, 0.2353], ["H", 0.1667, 0.6667, 0.2589], ["H", 0.3333, 0.0, 0.2589], ["H", 0.1667, 0.1667, 0.2589], ["H", 0.3333, 0.5, 0.2589], ["H", 0.5, 0.8333, 0.2589], ["H", 0.5, 0.3333, 0.2589], ["H", 0.6667, 0.6667, 0.2589], ["H", 0.8333, 0.0, 0.2589], ["H", 0.6667, 0.1667, 0.2589], ["H", 0.8333, 0.5, 0.2589], ["H", 0.0, 0.8333, 0.2589], ["H", 0.0, 0.3333, 0.2589], ["O", 0.2863, 0.9719, 0.7092], ["O", 0.4836, 0.4549, 0.8718], ["Nd", 0.1255, 0.4503, 0.8242], ["Si", 0.1406, 0.9847, 0.7113], ["O", 0.3771, 0.6837, 0.8208], ["Si", 0.9901, 0.49, 0.9274], ["O", 0.1909, 0.3481, 0.964], ["O", 0.1645, 0.3375, 0.8664], ["O", 0.7341, 0.9703, 0.7489], ["O", 0.1183, 0.662, 0.8505], ["O", 0.5839, 0.7311, 0.7801], ["Si", 0.9894, 0.3328, 0.6497], ["O", 0.4833, 0.9029, 0.7098], ["O", 0.843, 0.1949, 0.6368], ["O", 0.2168, 0.6982, 0.7078], ["O", 0.9934, 0.513, 0.963], ["O", 0.998, 0.0058, 0.6381], ["O", 0.9723, 0.3594, 0.6837], ["O", 0.0181, 0.628, 0.9075], ["Si", 0.2633, 0.2171, 0.7996], ["O", 0.8646, 0.6621, 0.8634], ["O", 0.5952, 0.7174, 0.8962], ["O", 0.1346, 0.4756, 0.921], ["O", 0.9945, 0.4798, 0.6359], ["O", 0.1631, 0.0378, 0.7997], ["Nd", 0.8386, 0.8811, 0.6722], ["O", 0.0903, 0.5793, 0.786], ["Si", 0.4642, 0.3036, 0.7493], ["Si", 0.7496, 0.3418, 0.8215], ["Si", 0.1858, 0.1993, 0.8623], ["O", 0.6413, 0.5102, 0.9177], ["O", 0.3258, 0.2529, 0.8351], ["O", 0.8356, 0.6692, 0.6399], ["Nd", 0.6118, 0.0812, 0.7606], ["O", 0.8398, 0.0769, 0.6899], ["O", 0.7528, 0.5521, 0.6955], ["O", 0.6399, 0.7831, 0.8376], ["Si", 0.336, 0.9968, 0.9504], ["Si", 0.0181, 0.6892, 0.8745], ["O", 0.5215, 0.5014, 0.967], ["O", 0.8715, 0.8862, 0.7835], ["O", 0.3199, 0.3033, 0.7385], ["Si", 0.5282, 0.6786, 0.8135], ["O", 0.8824, 0.3487, 0.8409], ["Nd", 0.0018, 0.645, 0.6748], ["Nd", 0.5004, 0.8434, 0.8708], ["O", 0.5077, 0.195, 0.7345], ["O", 0.3129, 0.6524, 0.6385], ["Si", 0.2618, 0.4883, 0.9422], ["O", 0.1483, 0.8066, 0.6395], ["Si", 0.9506, 0.5956, 0.7798], ["Si", 0.8468, 0.9992, 0.9498], ["Si", 0.5005, 0.4015, 0.8404], ["O", 0.7725, 0.2309, 0.7234], ["Si", 0.0337, 0.9205, 0.7785], ["Si", 0.9058, 0.2217, 0.709], ["Nd", 0.3966, 0.6678, 0.6818], ["O", 0.7455, 0.7365, 0.7341], ["Si", 0.2083, 0.2913, 0.7132], ["O", 0.0274, 0.771, 0.7899], ["Nd", 0.253, 0.8196, 0.8108], ["O", 0.0921, 0.9694, 0.7458], ["O", 0.4787, 0.9964, 0.9637], ["O", 0.6741, 0.1951, 0.8028], ["O", 0.5061, 0.0183, 0.6407], ["O", 0.1009, 0.8678, 0.8816], ["O", 0.7068, 0.0212, 0.8699], ["O", 0.3762, 0.487, 0.9197], ["O", 0.8083, 0.6434, 0.9645], ["O", 0.6675, 0.3534, 0.6385], ["O", 0.3441, 0.8757, 0.7598], ["Nd", 0.5697, 0.1252, 0.6865], ["O", 0.5025, 0.5136, 0.8161], ["O", 0.3368, 0.1406, 0.9637], ["O", 0.0139, 0.8472, 0.6948], ["O", 0.869, 0.0106, 0.9152], ["O", 0.8424, 0.141, 0.9637], ["O", 0.3271, 0.6347, 0.9628], ["O", 0.6015, 0.4663, 0.7475], ["O", 0.8529, 0.3477, 0.9156], ["O", 0.4153, 0.2553, 0.7838], ["O", 0.6439, 0.813, 0.6407], ["O", 0.6997, 0.8577, 0.9637], ["O", 0.0284, 0.0709, 0.8539], ["Si", 0.7456, 0.5813, 0.73], ["Si", 0.5574, 0.3906, 0.6556], ["O", 0.2882, 0.4354, 0.6937], ["O", 0.161, 0.1333, 0.6976], ["O", 0.2681, 0.1451, 0.8849], ["O", 0.8164, 0.4856, 0.7997], ["Si", 0.2701, 0.9924, 0.8836], ["Nd", 0.8347, 0.8571, 0.8716], ["Nd", 0.9009, 0.2177, 0.8849], ["O", 0.6636, 0.3581, 0.9642], ["O", 0.9856, 0.9973, 0.965], ["O", 0.1775, 0.3007, 0.7963], ["O", 0.1923, 0.8552, 0.9639], ["O", 0.1312, 0.3284, 0.6378], ["Si", 0.6617, 0.5014, 0.9522], ["O", 0.3428, 0.9852, 0.915], ["O", 0.0537, 0.2641, 0.7272], ["O", 0.8903, 0.5957, 0.7468], ["Si", 0.7318, 0.8325, 0.7613], ["Si", 0.5262, 0.5474, 0.902], ["Si", 0.3225, 0.8514, 0.7243], ["O", 0.3544, 0.9616, 0.8571], ["O", 0.4657, 0.2729, 0.6781], ["O", 0.6186, 0.3521, 0.839], ["O", 0.5045, 0.4895, 0.6396]]}, "definitions": "The barrier for holes is the channel's valence edge less the insulator's, and that for electrons is the insulator's conduction edge less the channel's. By our own rule, the glass's valence edge passes over one filled level for every 20 anions, which in oxides usually puts it 0.2 to 0.7 eV under the highest, and with nitrogen can put it further. Its conduction edge passes over up to as many empty levels that are spread over fewer than ten atoms.", "run_times": ["r²SCAN and HSE06 on the channel's crystal in our DFT code (8 atoms): 8 s on 16 vCPUs (Intel Xeon).", "melt, quench and vibrations of the glass with PET-MAD, 6 runs (114 atoms): 889 to 2,690 s each on 4 vCPUs (AMD EPYC, Intel Xeon).", "r²SCAN relaxation of the glass in our DFT code, 6 runs (114 atoms): 213 to 522 s each on 16 vCPUs (AMD EPYC, Intel Xeon).", "levels of the glass in our DFT code, once with HSE06 and twice with dielectric-dependent PBE0, 6 runs (114 atoms): 243 to 444 s each on 16 vCPUs (AMD EPYC, Intel Xeon).", "melt and quench of the insulator on the channel with PET-MAD, 10 runs (277 atoms): 1,425 to 2,249 s each on 16 vCPUs (AMD EPYC).", "r²SCAN relaxation of the stack in our DFT code, 10 runs (373 atoms): 254 to 602 s each on 16 vCPUs (Intel Xeon)."]}